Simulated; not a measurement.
{"formula": "SrCa2RhO5", "space_group": "Immm", "property": "electric field gradients and quadrupole couplings", "method": {"name": "r²SCAN", "program": "dft", "known_error": "In our tests on 74 crystals, none a known magnet or with a U, 83 quadrupole couplings lay typically 10% from the measured ones, but small ones can be far off, and in four salts with nearly degenerate d orbitals Fe's Mössbauer splittings were mostly 1.6 to 3 times too large."}, "notes": ["The gradients are for atoms at rest. Vzz is the tensor's principal value of largest size. A coupling is the size of eQVzz/h, for the isotope's tabulated quadrupole moment Q (Stone, IAEA, INDC(NDS)-0833, 2021). A site's number counts its element's sites in the structure's order.", "The remaining notes are on the crystal's structure and ground state.", "r²SCAN can choose the wrong magnetic order, or give one to a crystal that really has none."], "caution": "Some of these results are doubtful; see the notes after them.", "structure": {"cell": {"a": 3.717, "b": 5.712, "c": 11.269}, "sites": [["Sr", "2a", 0, 0, 0], ["Ca", "4j", 0.5, 0, 0.2865], ["Rh", "2c", 0.5, 0.5, 0], ["O", "2d", 0.5, 0, 0.5], ["O", "8l", 0, 0.2428, 0.3678]], "relaxed_in": "r²SCAN", "starting_structure": "a calculated one from the Alexandria database"}, "values": {"sites": {"Sr": {"Vzz_1e21_V_per_m2": 4.36, "asymmetry": 0.77, "isotope": "87Sr", "quadrupole_coupling_size_MHz": 32.1, "highest_NQR_line_MHz": 5.09}, "Ca": {"Vzz_1e21_V_per_m2": 1.8, "asymmetry": 0.93, "isotope": "43Ca", "quadrupole_coupling_size_MHz": 1.77, "highest_NQR_line_MHz": 0.345}, "Rh": {"Vzz_1e21_V_per_m2": 8.56, "asymmetry": 0.29}, "O1": {"Vzz_1e21_V_per_m2": 10.1, "asymmetry": 0.08, "Vzz_axis": "along a (towards a neighbouring Rh)", "isotope": "17O", "quadrupole_coupling_size_MHz": 6.22, "highest_NQR_line_MHz": 1.86}, "O2": {"Vzz_1e21_V_per_m2": 8.86, "asymmetry": 0.26, "Vzz_axis": "at 3° to its shortest bond (to Rh)", "isotope": "17O", "quadrupole_coupling_size_MHz": 5.48, "highest_NQR_line_MHz": 1.62}}}, "ground_state": {"method": "r²SCAN", "program": "dft", "energy_above_hull_meV_per_atom": 39, "magnetic_order": "antiferromagnetic"}, "notes_on_the_results": {"notes": ["By Löwdin's projections, O1's p orbital along the axis of Vzz holds 1.48 electrons, and the two across it 1.72 each on average; O2's p orbital along the axis of Vzz holds 1.51 electrons, and the two across it 1.75 each on average. These counts move charge from anions to cations, so they compare only between sites with like neighbours, and to about 0.03 electron. In our tests such counts followed large changes of a gradient, but not always those of about 10%.", "The gradients are those of the magnetic state, whose order, uneven filling of the orbitals or slight distortion can give a site a gradient or an asymmetry that the structure's symmetry forbids. Where it makes a site's atoms differ, the largest is given. Vzz runs from +8.3 to +10.1 at O1. An NQR line leaves out the hyperfine field of that order, which would split it.", "Where the asymmetry is near 1, Vzz's sign and axis say little.", "The remaining notes are on the crystal's structure and ground state.", "In its magnetic order, a distortion shifts atoms by up to 0.03 Å, which is averaged out in the structure that is given.", "Without a U, the gap in r²SCAN of a compound with moments on an open d shell can be several times too narrow.", "The ground state leaves out spin–orbit coupling, which is strong on Rh, and can change or remove the moments, and with them the order and any gap."]}, "run_times": {"this_property": ["r²SCAN single point with electric field gradients (36 atoms, 144 k-points, spin-polarised): 40 s on 16 vCPUs (AMD EPYC).", "r²SCAN single point (36 atoms, 144 k-points, spin-polarised): 77 s on 16 vCPUs (AMD EPYC).", "Together these used 31 vCPU-minutes."]}}